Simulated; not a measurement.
{"property": "capture of carriers at a defect's level", "host": "diamond", "formula": "C", "space_group": "Fd-3m", "defect": "Mg on a site of C next to N on a site of C", "symbol": "Mg_C–N_C", "level": "(0/-1)", "series": ["Capture at the levels of Mg_C–N_C in diamond", "Capture at the (0/-1) level of Mg_C in diamond, alone and with a neighbouring defect", "Capture at the (0/-1) level of N_C in diamond, alone and with a neighbouring defect"], "method": "Every value is calculated by DFT, and not measured, in our plane-wave PAW DFT code. Each is under its method's name: the screened hybrid HSE06; DD-r²SCAN, which is r²SCAN with a share of 1/ε∞ = 0.173 of unscreened exact exchange; the middle-range hybrid HISS; or plain r²SCAN, whose gap is too narrow. The cell has 216 sites, on r²SCAN's lattice, with a shifted 2×2×2 k-mesh and smooth cutoffs centred on 480 eV (HSE06 and HISS) and 510 eV (DD-r²SCAN and r²SCAN). Each charge's start came from a search of many sites, shapes and spins in r²SCAN and HSE06, on an earlier build. HSE06 relaxed those starts. To find two states that a downhill path joins, one charge's structure is then given the other charge and relaxed. Each method relaxed both states at those spins, and followed each along the line through the minima, with closed shells kept unpolarised. Lower electronic states were searched for at both minima's structures, and not at the other points. The points take a looser SCF tolerance than the default, which moved a test's energy by under 0.2 meV. Where the carrier leaves its orbital on the defect, the difference of the two curves is extended as a straight line. Levels have Kumagai and Oba's correction (Phys. Rev. B 89, 195205), and count from that method's own band edges. Cross-sections follow Alkauskas, Yan and Van de Walle (Phys. Rev. B 90, 075202), on each method's anharmonic curves. All take HSE06's electron–phonon coupling with the bands within 26 meV of the edge, uncorrected for the cell's charge, and a point charge's Sommerfeld factor at HSE06's harmonic mean mass. That analysis is by our own code. There is no spin–orbit coupling, dispersion term, vibrational entropy or narrowing of the gap by vibrations.", "lab_check": {"result": "This kind missed most of the marks that were set before it was compared with measurements. Only its levels passed. The figures are HSE06's, mostly for Si, Ge and GaN, and no gate oxide or silicon nitride was checked.", "levels": "Passed in HSE06 and DD-r²SCAN, and missed in the other two. 55 of 57 were found, and missed by 0.13 eV on average (10% of the gap), and by up to 0.67. DD-r²SCAN's missed by 0.13, HISS's by 0.18 and r²SCAN's by 0.28. Differences within a host missed by 0.14 eV, which is 90% of their mean size, though those over 0.2 eV had the right sign in 93% of pairs. The only three in oxides (Ga₂O₃ and ZnO) were all about 0.4 eV too shallow (34 to 71% of their depth). HSE06's gaps of GaN and AlN are 8% too narrow, and the other hybrids' 5 to 16% too wide. Oxides' gaps may be further off.", "relaxation_energies": "Missed. 20 were too large by 0.17 eV on average (53% of the measured mean), as an offset and not a factor, and the other hybrids' were larger still. In GaN about 0.07 eV of that comes from how the measured ones are defined. Changes within a host were good to 28%, and those over 0.1 eV had the right sign in 96% of pairs. Ten phonon energies were 37% too low, largely as they leave out the ions beyond the cell.", "light": "Missed. All 16 energies were too low, by 0.45 eV on average (17%; DD-r²SCAN's missed by 12% and HISS's by 11%) and by up to 1.3 in ZnO, though changes over 0.2 eV within a host all had the right sign. Ten widths in GaN were within 11% on average, but their order was unreliable.", "cross_sections": "Missed badly. 30 of 44 got a value. The 16 that release under three times their relaxation energy were off by a median factor of 10, and by up to 10⁵. The other 14 were off by a median factor of about 6,000, and by up to 10¹⁰ or more, nearly all too low, as were all 7 at attractive centres.", "barriers": "Missed. The cross-sections' own had a value for only 11, which missed by 0.02 eV on average, or as much as their size. Of the 16 classical barriers on the curves, 8 were under 0.1 eV, and the rest were 0.12 to 2.3 eV. So a high barrier or a small cross-section here doesn't show that the real capture is slow."}, "known_error": "A random sample, of 69 levels of 25 defects, was repeated in HSE06 in a cell about twice as large, at one k-point. In gaps over 2 eV the levels moved by 0.3% of the gap on average, the relaxation energies by 1.5% of their mean and the barriers by 5% of theirs. In narrower gaps those were 1.3%, 7% and 27%, the last mostly in a few cases. Cross-sections typically moved under twofold, but at worst by over 10⁵ (in Ge). By the later, fuller set of those repeats, about one in nine distances between the minima, and one in seven Huang–Rhys factors, moved by 10% or more. Searching 26 crossings in all coordinates changed their barriers by about 20% of their mean, and lowered 5 by over 0.1 eV. In a small cell, VASP's HSE06 repeated 172 sums of the two relaxation energies to 0.3% of their mean in the wider gaps, and to 0.5% in the narrower. In one more it ended in another electronic state, and was 55% higher. A barrier that rests on an extended curve is rough. Searching 61 defects again, with three times the random moves, found a lower state at 7 of their 183 stable charges (4%).", "definitions": "Q is the mass-weighted distance along the straight line from the higher charge's minimum (x = 0) to the lower's (x = 1). A charge's relaxation energy is its energy at the other's structure above its own minimum. Its phonon energy is from the cell's curvature along Q about that minimum, and its Huang–Rhys factor counts the phonons in its relaxation. A barrier on the curves is the least classical energy at which the two states meet, with the carrier at its band's edge. Tunnelling or a crossing off the line can make a real activation energy far lower, and a repulsive centre's field adds to it. Marcus's is (released − λ)²/4λ, for the mean relaxation energy λ, where the two are within twofold. A capture is inverted if it releases more than the final charge's relaxation energy. Light's energies are vertical ones, between the level and that band's edge. They're given where they lie in the gap and both charges keep the carrier on the defect, and don't show that it glows. A width is at half height, for a Gaussian. It takes one vibration along the line for all those in the cell, and so is narrower than they would give wherever soft and stiff ones both take part. A cross-section is for direct capture by many phonons alone, into one final structure, and is the coefficient over √(3kT/m), with the density-of-states mass. It leaves out capture through excited or hydrogen-like states, other vibrations, Auger capture and light, so a real one can be far larger. The carrier is taken to be in its band, though many oxides trap holes by themselves. A host's atom between the sites, with an empty site beside it, has sometimes just swung aside by about 1 Å, with its bonds whole. A small v is a vacancy.", "notes_with_values_in_HSE06_unless_they_name_another_method": ["Some of these results are doubtful; see the notes after them."], "band_gap_eV": {"HSE06": 5.3, "DD-r²SCAN": 5.59, "HISS": 6.02, "r²SCAN": 4.36}, "level_above_valence_band_eV": {"HSE06": 2.12, "DD-r²SCAN": 2.26, "HISS": 2.42, "r²SCAN": 1.74}, "distance_between_the_minima_u½Å": {"HSE06": 0.37, "DD-r²SCAN": 0.43, "HISS": 0.48, "r²SCAN": 0.21}, "longest_move_of_an_atom_Å": {"HSE06": 0.06, "DD-r²SCAN": 0.07, "HISS": 0.08, "r²SCAN": 0.02}, "states": [{"charge": 0, "net_spin_μB": 1, "structure_in_HSE06": "One Mg lies on a 4-fold site of C, with 1 N at 1.80 Å and 11 C at 1.84 to 2.57 Å. One N lies 0.30 Å from a 4-fold site of C, with 3 C at 1.48 Å and 1 Mg at 1.80 Å. Those two atoms are 1.80 Å apart. Only an atom's twelve nearest neighbours are counted, and others may be as near as the last.", "relaxation_energy_eV": {"HSE06": 0.13, "DD-r²SCAN": 0.15, "HISS": 0.19, "r²SCAN": 0.06}, "phonon_energy_meV": {"HSE06": 89, "DD-r²SCAN": 84, "HISS": 84, "r²SCAN": 106}, "Huang_Rhys_factor": {"HSE06": 1.5, "DD-r²SCAN": 1.9, "HISS": 2.3, "r²SCAN": 0.54}}, {"charge": -1, "net_spin_μB": 0, "structure_in_HSE06": "One Mg lies on a 4-fold site of C, with 1 N at 1.81 Å and 11 C at 1.83 to 2.56 Å. One N lies 0.30 Å from a 4-fold site of C, with 3 C at 1.48 Å and 1 Mg at 1.81 Å. Those two atoms are 1.81 Å apart. Only an atom's twelve nearest neighbours are counted, and others may be as near as the last.", "relaxation_energy_eV": {"HSE06": 0.15, "DD-r²SCAN": 0.18, "HISS": 0.21, "r²SCAN": 0.06}, "phonon_energy_meV": {"HSE06": 96, "DD-r²SCAN": 91, "HISS": 90, "r²SCAN": 110}, "Huang_Rhys_factor": {"HSE06": 1.6, "DD-r²SCAN": 1.9, "HISS": 2.3, "r²SCAN": 0.57}}], "electron_capture": {"reaction": "Mg_C–N_C(0) + e⁻ → Mg_C–N_C(-1)", "centre": "neutral", "energy_released_eV": {"HSE06": 3.17, "DD-r²SCAN": 3.32, "HISS": 3.6, "r²SCAN": 2.62}, "barrier_rests_on_an_extended_curve_in": "DD-r²SCAN and HISS", "barrier_on_the_curves_eV": {"HSE06": "over 2.5", "DD-r²SCAN": "over 2.5", "HISS": "over 2.5", "r²SCAN": "over 2.5"}, "Marcus's_barrier_eV": {"HSE06": "over 2.5", "DD-r²SCAN": "over 2.5", "HISS": "over 2.5", "r²SCAN": "over 2.5"}, "emitted_light_eV": {"HSE06": 3.02, "DD-r²SCAN": 3.14, "HISS": 3.39, "r²SCAN": 2.56}, "its_width_at_0_K_eV": {"HSE06": 0.28, "DD-r²SCAN": 0.3, "HISS": 0.32, "r²SCAN": 0.2}, "absorbed_light_that_frees_the_carrier_eV": {"HSE06": 3.31, "DD-r²SCAN": 3.48, "HISS": 3.8, "r²SCAN": 2.68}, "doubts_on_the_cross_section": "In HSE06 the capture releases over three times its relaxation energy, where one vibration gives far too little, and other routes usually take over. The coupling is that of one of several orbitals of nearly the same energy, so the carrier's own may differ.", "direct_multiphonon_cross_section_at_300_K_cm²": {"HSE06": "under 1e-24", "DD-r²SCAN": "under 1e-24", "HISS": "under 1e-24", "r²SCAN": "under 1e-24"}, "in_HSE06": {"coupling_eV_per_u½Å": 0.052, "coupling_taken_at": "Mg_C–N_C(-1)", "Sommerfeld_factor_at_300_K": 1.0}}, "hole_capture": {"reaction": "Mg_C–N_C(-1) + h⁺ → Mg_C–N_C(0)", "centre": "attractive", "energy_released_eV": {"HSE06": 2.12, "DD-r²SCAN": 2.26, "HISS": 2.42, "r²SCAN": 1.74}, "barrier_rests_on_an_extended_curve_in": "HSE06, DD-r²SCAN, HISS and r²SCAN", "barrier_on_the_curves_eV": {"HSE06": "over 2.5", "DD-r²SCAN": "over 2.5", "HISS": "over 2.5", "r²SCAN": "over 2.5"}, "Marcus's_barrier_eV": {"HSE06": "over 2.5", "DD-r²SCAN": "over 2.5", "HISS": "over 2.5", "r²SCAN": "over 2.5"}, "emitted_light_eV": {"HSE06": 1.99, "DD-r²SCAN": 2.11, "HISS": 2.22, "r²SCAN": 1.68}, "its_width_at_0_K_eV": {"HSE06": 0.25, "DD-r²SCAN": 0.25, "HISS": 0.29, "r²SCAN": 0.18}, "absorbed_light_that_frees_the_carrier_eV": {"HSE06": 2.27, "DD-r²SCAN": 2.44, "HISS": 2.63, "r²SCAN": 1.8}, "doubts_on_the_cross_section": "In HSE06 the capture releases over three times its relaxation energy, where one vibration gives far too little, and other routes usually take over. An attractive centre often captures much faster through its hydrogen-like states.", "direct_multiphonon_cross_section_at_300_K_cm²": {"HSE06": "under 1e-24", "DD-r²SCAN": "under 1e-24", "HISS": "under 1e-24", "r²SCAN": "under 1e-24"}, "in_HSE06": {"coupling_eV_per_u½Å": 0.076, "coupling_taken_at": "Mg_C–N_C(0)", "Sommerfeld_factor_at_300_K": 16.0}}, "agreement_between_methods": {"the_level_lies": {"in the gap's lower half": "HSE06, DD-r²SCAN, HISS and r²SCAN"}, "the_lower_barrier_on_the_curves_is": {"neither, within 0.05 eV or both too high": "HSE06, DD-r²SCAN, HISS and r²SCAN"}, "the_electron's_capture_is": {"inverted": "HSE06, DD-r²SCAN, HISS and r²SCAN"}, "the_hole's_capture_is": {"inverted": "HSE06, DD-r²SCAN, HISS and r²SCAN"}, "range_of_λ_among_the_hybrids_as_percent_of_its_mean": 37}, "atoms_in_HSE06": {"orbital_that_takes_the_carrier": "By Löwdin's projections at x = 0.5 and one k-point, which can make like atoms differ, it has 47% on C6 (mostly p), 11% on C5 (mostly p) and 7% on C4 (mostly p), and 7% on the half of the atoms that is furthest from the defect.", "bonds_and_near_distances_that_change_most_Å_from_0_to_-1": ["C6–Mg1 1.869 → 1.830", "C7–Mg1 2.531 → 2.564", "C8–Mg1 2.531 → 2.564", "C10–Mg1 2.602 → 2.578", "C9–Mg1 2.602 → 2.578", "C7–C11 1.545 → 1.522"], "columns": "atom | place at x = 0, in Å from the defect's middle | move to x = 1, in Å | moments at x = 0 and 1, in μB", "nearest_atoms": ["Mg1 | -0.51 0.52 0.52 | -0.03 0.00 0.00 | 0.07 0.00", "N1 | 0.51 -0.52 -0.52 | -0.01 0.00 0.00 | 0.00 0.00", "C1 | 1.26 0.50 -1.29 | 0.00 0.00 0.01 | 0.00 0.00", "C2 | 1.26 -1.29 0.50 | 0.00 0.01 0.00 | 0.00 0.00", "C3 | -0.52 -1.28 -1.28 | 0.00 0.00 0.00 | 0.00 0.00", "C4 | -1.59 1.60 -0.51 | -0.02 -0.01 -0.01 | 0.06 0.00", "C5 | -1.59 -0.51 1.60 | -0.02 -0.01 -0.01 | 0.06 0.00", "C6 | 0.52 1.63 1.63 | -0.02 -0.04 -0.04 | 0.39 0.00", "C7 | 1.25 2.35 0.55 | 0.01 0.01 0.02 | 0.03 0.00", "C8 | 1.25 0.55 2.35 | 0.01 0.02 0.01 | 0.03 0.00", "C9 | -2.36 2.35 0.51 | 0.00 -0.01 0.00 | 0.01 0.00", "C10 | -2.36 0.51 2.35 | 0.00 0.00 -0.01 | 0.01 0.00", "C11 | 2.15 3.24 1.43 | 0.01 0.00 -0.01 | 0.04 0.00"]}, "curves_in_HSE06": {"columns": "x | Q in u½Å | the cell's energy in eV above its own minimum, of Mg_C–N_C(0) | of Mg_C–N_C(-1). Brackets mark a point that the curve leaves out, as one charge's electrons are changing their state there or before it, and a dash one that wasn't obtained.", "points": ["-4.62 | -1.73 | 2.585 | 3.891", "-3.34 | -1.25 | 1.387 | 2.465", "-2.15 | -0.80 | 0.592 | 1.372", "-1.03 | -0.38 | 0.138 | 0.593", "0.00 | 0.00 | 0.000 | 0.149", "0.25 | 0.09 | 0.008 | 0.084", "0.50 | 0.19 | 0.033 | 0.038", "0.75 | 0.28 | 0.074 | 0.009", "1.00 | 0.37 | 0.132 | 0.000", "1.96 | 0.73 | (0.264) | 0.145", "2.94 | 1.10 | – | 0.609", "3.92 | 1.46 | – | 1.407", "4.93 | 1.84 | – | 2.606"]}, "host_crystal": {"primitive_cell_Å": ["0.0000 1.7799 -1.7799", "-1.7799 -1.7799 0.0000", "0.0000 1.7799 1.7799"], "supercell_matrix": [[-3, 0, 3], [-3, 0, -3], [-3, -6, -3]], "nearest_image_Å": 10.7, "means_over_directions_in_r²SCAN": {"optical_permittivity": 5.78, "static_permittivity": 5.78}, "masses_of_one_band_and_valley_in_HSE06": {"electron": {"density_of_states": 0.48, "harmonic_mean": 0.37}, "hole": {"density_of_states": 0.61, "harmonic_mean": 0.33}}}, "notes_on_the_results": {"notes_with_values_in_HSE06_unless_they_name_another_method": ["In r²SCAN Mg_C–N_C(0) has a partly filled level, so its values are less sure."]}, "run_times": ["HSE06 relaxation and search for lower electronic states in our DFT code, 3 runs (216 atoms): 27 to 34 s each on one H100.", "HSE06 in our DFT code: both charges' relaxations, the points of both curves, and the searches for lower electronic states (216 atoms): 301 s on one H100.", "HSE06 relaxation of the perfect supercell, and band edges in the primitive cell, in our DFT code (216 atoms): 11 s on one H200.", "HSE06 electron–phonon couplings with the band edges in our DFT code (216 atoms): 157 s on one H100.", "DD-r²SCAN in our DFT code: both charges' relaxations, the points of both curves, and the searches for lower electronic states (216 atoms): 305 s on one H100.", "DD-r²SCAN relaxation of the perfect supercell, and band edges in the primitive cell, in our DFT code (216 atoms): 16 s on one H200.", "HISS in our DFT code: both charges' relaxations, the points of both curves, and the searches for lower electronic states (216 atoms): 290 s on one H100.", "HISS relaxation of the perfect supercell, and band edges in the primitive cell, in our DFT code (216 atoms): 32 s on one H200.", "r²SCAN in our DFT code: both charges' relaxations, the points of both curves, and the searches for lower electronic states (216 atoms): 1,794 s on 32 vCPUs (AMD EPYC 9755).", "r²SCAN relaxation of the perfect supercell, and band edges in the primitive cell, in our DFT code (216 atoms): 22 s on 32 vCPUs (AMD EPYC)."]}